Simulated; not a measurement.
{"formula": "LiNb3O8", "space_group": "Cm", "property": "dielectric response", "method": {"name": "r²SCAN perturbation theory, at 0 K", "program": "dft", "known_error": "In our tests against measurements, in r²SCAN, electronic permittivities under 5, in transition metals' compounds, were typically 10% off (4 crystals), and static ones from 20 to 40 were 16% off (20, mostly measured at room temperature)."}, "notes": ["The indices and the reflectance, at normal incidence, hold well below the gap and above the vibrations, and the polarisability is by Clausius and Mossotti's relation. A single permittivity is a mean over directions, and the single index and the reflectance follow from the mean electronic permittivity. The principal indices are listed lowest first, and the birefringence is their spread.", "Tensors have x along a and y in the plane of a and b, and a Born tensor is that of the atom at its site's listed position, with a row for each direction of the field. An element's sites are numbered in the structure's order.", "The listed frequencies are harmonic, at Γ and transverse, with each degenerate set given once. Stability away from Γ wasn't calculated.", "The static permittivity is for a cell that keeps its shape, so it leaves out any part from a piezoelectric strain.", "The remaining notes are on the crystal's structure and ground state.", "The gap in r²SCAN is typically 20 to 30% too narrow, by our tests."], "values": {"static_permittivity": 29.0, "electronic_permittivity": 4.52, "ionic_permittivity": 24.4, "refractive_index": 2.13, "principal_refractive_indices": [2.031, 2.155, 2.188], "birefringence": 0.157, "reflectance_below_the_gap": 0.13, "electronic_polarisability_Å3_per_formula_unit": 20.6, "static_permittivity_tensor": [[22.6, 0, -2.2], [0, 40.9, 0], [-2.2, 0, 23.4]], "electronic_permittivity_tensor": [[4.13, 0, -0.01], [0, 4.79, 0], [-0.01, 0, 4.64]], "born_charges_e": [{"site": "Li", "mean": 1.28, "tensor": [[1.37, 0, -0.01], [0, 0.97, 0], [0.2, 0, 1.5]]}, {"site": "Nb1", "mean": 5.81, "tensor": [[6.34, 0, 1.37], [0, 6.16, 0], [0.39, 0, 4.92]]}, {"site": "Nb2", "mean": 6.61, "tensor": [[4.19, 0, 0.1], [0, 8.62, 0], [-0.3, 0, 7.01]]}, {"site": "Nb3", "mean": 7.35, "tensor": [[7.12, 0, -1.29], [0, 7.01, 0], [-0.13, 0, 7.93]]}, {"site": "O1", "mean": -1.63, "tensor": [[-0.98, 0, -0.23], [0, -0.92, 0], [0.07, 0, -2.98]]}, {"site": "O2", "mean": -2.13, "tensor": [[-2.78, 0, -1.0], [0, -1.12, 0], [-1.28, 0, -2.5]]}, {"site": "O3", "mean": -2.79, "tensor": [[-5.62, 0, -0.38], [0, -0.94, 0], [0.1, 0, -1.8]]}, {"site": "O4", "mean": -3.05, "tensor": [[-0.83, 0, 0.15], [0, -1.17, 0], [-0.15, 0, -7.16]]}, {"site": "O5", "mean": -2.49, "tensor": [[-2.21, 0, 0.85], [0, -1.47, 0], [0.89, 0, -3.78]]}, {"site": "O6", "mean": -2.87, "tensor": [[-3.0, 0, 0.07], [0, -4.78, 0], [-0.1, 0, -0.84]]}, {"site": "O7", "mean": -3.09, "tensor": [[-1.03, 0, 0.12], [0, -6.97, 0], [0.38, 0, -1.26]]}, {"site": "O8", "mean": -3.0, "tensor": [[-2.57, 0, 0.25], [0, -5.39, 0], [-0.06, 0, -1.04]]}], "infrared_active_frequencies_cm-1": [72, 96, 135, 144, 152, 160, 182, 201, 205, 223, 228, 232, 267, 269, 283, 305, 313, 332, 352, 371, 378, 423, 452, 473, 496, 502, 507, 606, 665, 689, 781, 858, 963], "permittivity_that_each_adds": [0.08, 0.95, 0.59, 0.76, 0.84, 2.07, 1.04, 0.46, 5.57, 0.88, 1.64, 1.92, 0.14, 0.38, 0.43, 1.15, 0.11, 0.07, 0.02, 0.59, 1.52, 0.01, 0.01, 0.0, 0.0, 1.9, 0.05, 0.86, 0.0, 0.06, 0.24, 0.05, 0.06], "other_optical_frequencies_cm-1": [], "highest_polar_longitudinal_frequency_cm-1": 1011}, "measured": ["Measured on LiNb3O8 (P21/c): static permittivity 34.", "Measured on LiNb3O8 (P21/c): static permittivity 34 (ceramic, at microwave frequency)."], "structure": {"cell": {"a": 12.977, "b": 3.835, "c": 6.747, "beta": 107.84}, "sites": [["Li", "2a", 0, 0, 0], ["Nb", "2a", 0.0806, 0, 0.5609], ["Nb", "2a", 0.2819, 0, 0.0128], ["Nb", "2a", 0.3826, 0, 0.6104], ["O", "2a", 0.0473, 0, 0.2917], ["O", "2a", 0.1336, 0, 0.9101], ["O", "2a", 0.2365, 0, 0.6327], ["O", "2a", 0.3168, 0, 0.3038], ["O", "2a", 0.4239, 0, 0.9029], ["O", "2a", 0.5433, 0, 0.5917], ["O", "2a", 0.8038, 0, 0.9876], ["O", "2a", 0.9201, 0, 0.6017]], "relaxed_in": "r²SCAN", "starting_structure": "a calculated one from the Alexandria database"}, "ground_state": {"method": "r²SCAN", "program": "dft", "energy_above_hull_meV_per_atom": 63, "magnetic_order": "none"}, "notes_on_the_results": {"notes": ["Of the 24.4 that the ions add to the mean permittivity, 5.57 comes from the vibration at 205 cm⁻¹ (kinetic energy 84% O and 12% Nb) and 2.07 from that at 160 cm⁻¹ (85% O). The lowest vibration that adds 0.1 or more is at 96 cm⁻¹ (74% Nb and 24% O), and adds 0.95. The polar vibrations' mean frequency, weighted by what each adds and taken over inverse squares, is 201 cm⁻¹.", "The lowest optical vibration's kinetic energy is 91% Nb, and the highest one's 89% O and 11% Nb.", "The remaining notes are on the crystal's structure and ground state.", "The crystal lies 63 meV per atom above another structure of this formula, a measured one (COD 9015591) in space group P2_1/c."]}, "run_times": {"this_property": ["r²SCAN DFPT Γ-point phonons, permittivity and Born charges with their ground state (12 atoms, 108 k-points, further k-points of its own for the field's response): 56 s on 16 vCPUs (Intel Xeon)."]}}